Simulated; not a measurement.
{"formula": "Re3Pd", "space_group": "P6_3/mmc", "property": "relaxed structure and formation energy", "method": {"name": "r²SCAN", "program": "our DFT code", "known_error": "On alloys and other crystals with few anions or none in our tests, it missed measured formation enthalpies by 0.05 eV per atom and volumes by 1.5% on average. Its competing phases and elements may have used any of our builds. Put on one zero, their energies agreed within 0.13 meV per atom in nine of ten, but about one magnetic run in fifty ended in another state."}, "notes": ["A learned potential took the relaxation's first steps, and DFT finished it. No distortion of lower symmetry was looked for, except any that an order of spins or orbitals brings, so the crystal may be unstable against one.", "The values with spin–orbit coupling rest on a further run, with no atom moved. All the others leave it out. In our tests on six compounds, our DFT code and VASP differed by 0.01 eV per atom on average in the coupling's effect on the formation energy.", "The hull is built from a list of measured and predicted phases of these elements, in the same method. Most of those were relaxed by a learned potential and then loosely by DFT, which in a few left the potential's cell as it was.", "In our tests the cohesive energies of 22 transition metals missed by 0.4 eV per atom on average, and a compound carries its elements' errors in proportion.", "The states at the Fermi level are averaged over about 0.1 eV.", "The formation energy is relative to hcp Re and fcc Pd (ferromagnetic in r²SCAN, unlike the real metal; the moments lower that metal by about 10 meV per Pd atom).", "Our list of phases has no other structure of this formula, so none was compared.", "The relaxed crystal is itself among the listed phases, one from the Materials Project."], "values": {"formation_energy_eV_per_atom": -0.059, "energy_above_hull_meV_per_atom": 0, "cohesive_energy_eV_per_atom": 6.74, "band_gap_eV": 0.0, "states_at_fermi_level_per_eV_per_atom": 0.35, "unenhanced_sommerfeld_coefficient_mJ_per_K2_per_mol_of_atoms": 0.82, "density_g_per_cm3": 18.96, "volume_Å3_per_atom": 14.56, "magnetic_order": "none", "formation_energy_with_spin_orbit_eV_per_atom": -0.04, "band_gap_with_spin_orbit_eV": 0.0, "states_at_fermi_level_with_spin_orbit_per_eV_per_atom": 0.37, "dimensions_of_bonding": 3, "is_polar": false, "nearest_neighbours_Å": {"Re–Re": 2.65, "Re–Pd": 2.76}, "neighbours": {"Re": "8 Re (2 at 2.65, 4 at 2.68 and 2 at 2.88 Å) and 4 Pd at 2.76 Å [anticuboctahedron]", "Pd": "12 Re at 2.76 Å [anticuboctahedron]"}, "shortest_distances_of_other_pairs_Å": {"Pd–Pd": 3.88}, "lowest_mixture_of_other_formulas": [{"formula": "Re", "share_of_atoms": 0.583}, {"formula": "Re2Pd3", "space_group": "P-3m1", "share_of_atoms": 0.417, "formation_energy_eV_per_atom": -0.037, "structure_is_from": "our own calculations"}], "energy_above_that_mixture_meV_per_atom": -44}, "structure": {"cell": {"a": 5.525, "c": 4.407}, "sites": [["Re", "6h", 0.8402, 0.6804, 0.25], ["Pd", "2c", "1/3", "2/3", 0.25]], "relaxed_in": "r²SCAN", "before_relaxation": {"source": "a calculated one from the Materials Project", "space_group": "P6_3/mmc", "cell": {"a": 5.54, "c": 4.416}, "sites": [["Re", "6h", 0.8404, 0.6808, 0.25], ["Pd", "2c", "1/3", "2/3", 0.25]]}}, "notes_on_the_results": {"notes": ["No lower state came from starting with parallel spins."]}, "run_times": {"relaxation_and_ground_state": ["The learned potential PET-MAD, first guess at the structure, which DFT may not use (8 atoms): 13 s on 4 vCPUs (Intel Xeon).", "Our DFT code, r²SCAN single point, 5 runs (8 atoms): from 5 s (392 k-points, light settings) to 10 s (392 k-points, spin-polarised, light settings) on 4 vCPUs, summing to 37 s.", "Our DFT code, r²SCAN relaxation (8 atoms, 441 k-points, 6 steps): 3 s on one H100 GPU.", "Our DFT code, r²SCAN relaxation (8 atoms, 891 k-points, 5 steps): 11 s on 4 vCPUs (AMD EPYC 9R45).", "Our DFT code, r²SCAN single point with band energies (8 atoms, 441 k-points, bands at 166 k-points): 8 s on 4 vCPUs (AMD EPYC 9R45).", "Our DFT code, r²SCAN single point with density of states (8 atoms, 189 k-points, 1,512-point k-mesh for the density of states): 7 s on 4 vCPUs (Intel Xeon 6975P-C).", "Our DFT code, r²SCAN+SOC single point with density of states (8 atoms, 189 k-points, 1,512-point k-mesh for the density of states): 15 s on 16 vCPUs (Intel Xeon).", "Together these used 9.1 vCPU-minutes and 3 s of an H100."]}}